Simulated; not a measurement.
{"formula": "Ca2MgPd4Sb3", "space_group": "P-4m2", "property": "electric field gradients and quadrupole couplings", "method": {"name": "r²SCAN", "program": "dft", "known_error": "In our tests on 74 crystals, 83 quadrupole couplings of various elements lay typically 10% from the measured ones, and within 25% four times in five, though small ones can be far off."}, "notes": ["Spin–orbit coupling is left out, which can move the gradients at and beside Sb. In our tests it moved some heavy elements' by next to nothing, and Bi's in Bi₂Se₃ by over half."], "caution": "Some of these results are doubtful; see the notes after them.", "values": {"sites": null}, "structure": {"cell": {"a": 4.429, "c": 11.118}, "sites": [["Ca", "2g", 0, 0.5, 0.2634], ["Mg", "1a", 0, 0, 0], ["Pd", "1c", 0.5, 0.5, 0.5], ["Pd", "1d", 0, 0, 0.5], ["Pd", "2g", 0, 0.5, 0.8656], ["Sb", "1b", 0.5, 0.5, 0], ["Sb", "2g", 0, 0.5, 0.6342]], "relaxed_in": "r²SCAN", "starting_structure": "a calculated one from the Alexandria database"}, "ground_state": {"method": "r²SCAN", "program": "dft", "energy_above_hull_meV_per_atom": 46, "magnetic_order": "none"}, "notes_on_the_results": {"notes": ["The gradients are for atoms at rest. Vzz is the tensor's principal value of largest size, in 10²¹ V/m², and η its asymmetry. C_Q is the size of eQVzz/h, for ¹²¹Sb, which has spin 5/2 and Q = −543 mb (Stone, IAEA, INDC(NDS)-0833, 2021). A site's number counts its element's sites in the structure's order. None is given as a value, since a gradient at Sb didn't settle.", "At Sb1, Vzz = +2.99 along c and η = 0, so ¹²¹Sb has C_Q = 39.3 MHz and its highest NQR line at 11.8 MHz.", "The gradient at Sb2 didn't settle, since its Vzz of about +0.45 changes by 0.19 on a coarser mesh of k-points.", "By Löwdin's projections, Sb1's p orbital along the axis of Vzz holds 1.28 electrons, and the two across it 1.37 each on average. These counts move charge from anions to cations, so they compare only between sites with like neighbours, and to about 0.03 electron. In our tests an imbalance of under 0.2 electron followed the gradient poorly.", "Vzz at other sites: Ca +0.88, Mg +0.60, Pd1 +1.34, Pd2 +2.04, Pd3 +10.7.", "At another element's site that isn't called unsure, a coarser mesh of k-points may change the gradient by up to a quarter, or by 0.04 × 10²¹ V/m² where it is small."]}, "run_times": {"this_property": ["r²SCAN single point with electric field gradients (10 atoms, 1,690 k-points): 44 s on 16 vCPUs (Intel Xeon).", "r²SCAN single point with electric field gradients (10 atoms, 784 k-points): 34 s on 4 vCPUs (AMD EPYC).", "r²SCAN single point (10 atoms, 384 k-points): 28 s on 4 vCPUs (AMD EPYC).", "Together these used 16 vCPU-minutes."]}}